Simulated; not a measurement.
{"formula": "Tb4Ir7Ge6", "space_group": "Im-3m", "property": "Mössbauer parameters", "of": {"nucleus": "193Ir"}, "method": {"name": "r²SCAN", "program": "our DFT code", "known_error": "These runs use's own PAW data, which differ from the ground state's."}, "notes": ["Spin–orbit coupling is left out, which can move the gradients at and beside Ir. In our tests it moved some heavy elements' by next to nothing, and Bi's in Bi₂Se₃ by over half.", "The remaining notes are on the crystal's structure and ground state.", "Tb is calculated as trivalent, with its 4f electrons held in the core, so their moment and levels are left out. Its PAW file is pslibrary's, regenerated with an added f projector that was set by agreement with VASP.", "The ground state's values with spin–orbit coupling are our DFT code's without it, plus the changes that VASP finds in r²SCAN, since our DFT code can't add it with our PAW files that hold 4f electrons in the core."], "values": {"sites": {"Ir1": {"isomer_shift_mm_per_s": -1.01, "quadrupole_splitting_mm_per_s": 0}, "Ir2": {"isomer_shift_mm_per_s": -0.05, "quadrupole_splitting_mm_per_s": 0.4, "Vzz_1e21_V_per_m2": 2.61, "asymmetry": 0, "Vzz_axis": "along ⟨100⟩"}}, "mean_isomer_shift_mm_per_s": -0.19}, "structure": {"cell": {"a": 8.369}, "sites": [["Tb", "8c", 0.25, 0.25, 0.25], ["Ir", "2a", 0, 0, 0], ["Ir", "12d", 0.25, 0, 0.5], ["Ge", "12e", 0.3203, 0, 0]], "relaxed_in": "r²SCAN", "starting_structure": "a calculated one from the Materials Project"}, "ground_state": {"method": "r²SCAN", "program": "our DFT code", "energy_above_hull_meV_per_atom": 0, "magnetic_order_without_4f_moments": "none"}, "notes_on_the_results": {"notes": ["The parameters are for atoms at rest. Velocities are for the γ ray of 73 keV. The splitting has the sign of eQVzz, for the ground level's tabulated quadrupole moment Q of +751 mb (Stone, IAEA, INDC(NDS)-0833, 2021). A site's number counts its element's sites in the structure's order.", "By Löwdin's projections in our DFT code, Ir1's d orbitals hold 8.00 electrons; Ir2's d orbitals hold 8.04 electrons, and dxy + dx²−y² − (dxz + dyz)/2 − dz² is +0.18, with z along the axis of Vzz. These counts move charge from anions to cations, so they compare only between sites with like neighbours, and to about 0.03 electron. A positive imbalance makes Vzz more positive, but uneven p orbitals, which aren't counted, often outweigh it.", "The isomer shift is against Ir metal, from the density at the nucleus by a straight line that is fitted to the measured shifts of 7 sites. So few sites make the known error itself unsure, and five of them are complex ions, which we calculated in salts of our own choice. Any hyperfine field from the 4f moments of Tb is left out."]}, "run_times": {"this_property": ["Our DFT code, r²SCAN single point with electric field gradients (17 atoms, 9×9×9 k-mesh): 32 s on 4 vCPUs (Intel Xeon).", "Our DFT code, r²SCAN single point with electric field gradients on a coarser k-mesh as a check (17 atoms, 7×7×7 k-mesh): 49 s on 4 vCPUs (Intel Xeon).", "Our DFT code, r²SCAN single point (17 atoms, 7×7×7 k-mesh): 25 s on 4 vCPUs (AMD EPYC).", "Together these used 7.1 vCPU-minutes."]}}